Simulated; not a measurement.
{"material": "amorphous SiO₂/largely crystalline HfO₂ with an oxide layer of Ho, at 10.9×10¹⁴ cations/cm²", "family": "thinner and thicker dipole layers between amorphous silica and largely crystalline hafnia", "design": {"dopant": "Ho", "codopant": null, "share": 50, "cations": 12}, "added_cations_1e14_per_cm2": {"Ho": 10.88}, "method": "Learned potentials made this structure. NEP89 quenched the two films, and PET-MAD relaxed them, and then, with every mass set to 25 u, melted the middle of the stack at 5000 K, held it at 3200 K for 4.5 ps, cooled it to 1400 K in 9 ps and then to 100 K, and relaxed it. r²SCAN in our DFT code at 500 eV (PAW, Γ point, dipole correction) then relaxed it for up to 12 steps, towards 0.12 eV/Å. Atoms tagged 0 stayed where the potentials put them, and those tagged 2 moved as one body. The undoped stacks' and crystalline oxides' values were calculated beforehand in our DFT code, with the same PAW files. A threshold shift is the vacuum step of a blank, which is the same stack with a layer of HfO₂, less this stack's. The learned potential is poor for open 4f shells, so it melted Y in place of Ho, and only the DFT relaxation tells the two apart. There Ho is trivalent, with its 4f electrons held in the core, so their levels are left out of the gap. The blank's layer has as many cations as this one. What HSE06 adds to the blank is taken from a blank with eight. No cell was tested for whether bonds still join the silica to the hafnia.", "check_against_measurements": "At this dose the method failed its check. With La, Al and Y, mean shifts from the blank were 0.37 V off, where predicting no shift gives 0.29, though the three came out in the measured order. From the stack with no layer, which wasn't the check's zero, they were 0.20 V off. The measured values were interpolated or scaled from other doses, and the other elements and quantities are unchecked at this one. No measured shift was compared for Ho.", "limits": "There is no silicon channel, gate metal or fixed charge, and the layer was put at the interface by hand. The potentials have no explicit long-range electrostatics. PET-MAD's energies favour large dipoles more than r²SCAN's do, so it probably exaggerates differences between layers. The slab's free faces can set its gap. The melt's height is fixed by an assumed volume for each oxide, which the added thickness mostly repeats.", "note": "This is one small glass. Its step scatters from glass to glass by 0.6 to 1.2 V, depending on the layer, so only the mean of many is a prediction. A state's shares are as our DFT code divides it among the atoms, and another division would give other shares.", "caution": "Some of these results are doubtful; see the notes after them.", "zero_of_the_shifts": "The blank only adds HfO₂ to HfO₂, which should shift nothing, yet its vacuum step lies 0.41 ± 0.05 V from that of the stack with no layer, for an unknown cause. So the zero of these shifts is unsure by about that much, and those from the blank were mostly more negative than the measured ones.", "threshold_shift_of_all_cells_V": {"mean": -0.715, "standard_error": 0.075, "cells": 128, "mean_from_the_stack_with_no_layer": -0.305}, "r2SCAN": {"vacuum_step_hafnia_less_silica_eV": -0.396, "slab_gap_eV": 4.325, "highest_filled_state_shares": {"O": 0.95, "Si": 0.01, "Hf": 0.03, "Ho": 0.02}, "lowest_empty_state_shares": {"O": 0.67, "Si": 0.14, "Hf": 0.01, "Ho": 0.18}, "threshold_shift_V": -1.073, "largest_force_left_eV_per_angstrom": 0.084, "dopants": {"Ho": {"effective_coordination_number": 5.12, "oxygen_bond_angstrom": 2.252, "share_of_its_oxygens_on_Si": 0.6, "share_of_its_oxygens_on_Hf": 0.4}}, "Si_O_Si_bridges": 37, "oxygens_on_one_Si": 22, "O_O_bonds": 0}, "structure_from_the_learned_potentials": {"cell_angstrom": [10.5, 10.5, 31.0], "elements": "O O Si O O O O O O O Si O O O Si Si O O Si Si O O Si Si O O Si O Si Si O Si Si Si Si Si O Si Si O Si O Si O O O O O Si O O O O O O Si O O O O O O O Si O O Si O O O O O O Hf Hf Hf O O O Hf O O O O O Hf O O O Hf Hf Hf O O O Hf O O O O O Hf O O O O O O O Hf O O O O Hf O Hf O O Hf Hf O O O Hf O O O O O Hf O Hf Hf Hf Hf O Hf O O O Hf O Hf Ho Ho O O Ho O O O O O O Ho Ho O O O Ho Ho O O O O Ho Ho Ho Ho O Ho O O", "tags": "101000101101001011110110100000111000111111111010111100001000001000010111221122212111221111121222212112122121221211111212211122222221111211122221111111111111111111111111111111", "positions_angstrom": [[8.439, 8.797, 10.323], [10.096, 2.97, 6.37], [1.057, 9.822, 11.522], [10.276, 7.886, 8.493], [8.275, 9.634, 7.849], [0.673, 5.413, 7.611], [8.686, 5.544, 10.297], [6.567, 9.819, 5.704], [1.121, 6.106, 9.973], [0.899, 3.189, 13.848], [7.968, 6.648, 6.718], [3.791, 3.899, 14.494], [10.433, 0.871, 7.914], [6.603, 4.826, 8.711], [4.431, 8.622, 17.913], [10.237, 1.318, 6.359], [10.253, 8.471, 15.695], [1.74, 0.454, 12.388], [8.514, 1.038, 16.676], [2.167, 5.395, 10.976], [8.426, 7.992, 5.863], [1.966, 8.463, 11.45], [5.336, 3.453, 14.612], [3.906, 7.888, 8.269], [3.452, 6.337, 11.117], [9.047, 0.356, 5.735], [1.273, 0.52, 8.745], [5.052, 3.951, 6.889], [8.095, 9.594, 6.237], [8.754, 8.41, 8.801], [6.408, 4.034, 13.524], [3.482, 7.946, 11.191], [3.314, 2.492, 10.173], [2.573, 0.771, 6.205], [4.541, 2.48, 7.34], [5.128, 10.182, 6.37], [4.58, 6.926, 14.654], [0.216, 4.328, 12.939], [8.454, 9.314, 11.879], [8.073, 8.1, 12.908], [7.082, 5.115, 10.243], [4.333, 8.311, 12.52], [3.66, 8.136, 14.052], [2.684, 3.951, 10.51], [1.402, 5.339, 12.402], [2.347, 10.496, 7.641], [9.71, 5.292, 13.738], [4.578, 6.407, 8.12], [9.185, 3.992, 10.306], [10.144, 3.608, 11.535], [6.238, 5.851, 11.326], [7.6, 3.456, 10.671], [7.896, 7.128, 8.288], [5.435, 1.147, 7.052], [3.135, 2.264, 6.544], [9.962, 4.317, 7.332], [7.642, 0.212, 12.032], [4.354, 2.448, 8.946], [2.32, 7.533, 8.03], [6.473, 6.124, 6.361], [8.878, 5.3, 6.608], [1.109, 0.936, 5.524], [4.074, 8.494, 9.78], [0.96, 6.769, 8.505], [9.624, 3.639, 8.779], [4.681, 8.892, 7.255], [5.628, 5.337, 7.512], [2.017, 1.687, 9.612], [3.78, 10.468, 5.446], [10.129, 9.349, 12.243], [4.193, 2.047, 11.487], [0.741, 10.074, 9.942], [5.707, 5.632, 23.544], [6.962, 2.13, 25.125], [8.567, 3.757, 20.022], [5.979, 2.058, 21.452], [8.43, 5.634, 23.73], [5.708, 2.131, 23.543], [5.67, 0.382, 25.5], [3.223, 7.287, 20.219], [5.668, 7.387, 25.499], [1.845, 0.429, 21.479], [2.049, 2.291, 19.648], [7.227, 4.514, 18.633], [0.415, 3.883, 25.492], [9.546, 7.383, 24.018], [7.231, 2.048, 19.703], [9.799, 7.373, 21.857], [7.142, 0.366, 21.633], [5.824, 2.87, 18.145], [8.585, 0.35, 20.088], [6.964, 9.129, 25.125], [7.381, 9.132, 19.878], [3.182, 2.134, 23.739], [5.71, 9.128, 23.542], [9.545, 3.883, 24.017], [0.416, 0.382, 25.492], [7.065, 7.099, 21.242], [8.432, 9.132, 23.731], [4.537, 3.821, 21.925], [1.76, 5.112, 16.466], [4.294, 7.386, 24.03], [9.925, 9.17, 19.958], [8.111, 7.381, 25.548], [2.857, 3.883, 25.552], [4.559, 7.504, 21.871], [5.669, 3.885, 25.5], [1.832, 7.272, 21.711], [8.109, 3.883, 25.544], [1.707, 9.132, 25.125], [9.776, 3.861, 21.862], [0.415, 7.383, 25.492], [4.711, 8.892, 19.567], [1.826, 3.924, 21.595], [5.843, 5.554, 21.519], [9.788, 2.131, 19.878], [0.732, 2.132, 21.346], [0.458, 5.627, 23.536], [9.7, 5.566, 19.939], [1.708, 5.63, 25.124], [6.964, 5.633, 25.125], [2.119, 8.95, 19.843], [4.637, 0.293, 21.69], [7.638, 0.032, 15.671], [9.545, 0.384, 24.019], [3.18, 9.135, 23.739], [2.856, 0.383, 25.554], [3.18, 5.634, 23.738], [0.455, 2.131, 23.537], [8.111, 0.381, 25.547], [4.296, 0.384, 24.03], [9.832, 0.403, 21.85], [8.694, 7.551, 20.085], [0.808, 9.169, 21.427], [5.944, 9.136, 21.34], [4.296, 3.885, 24.028], [9.891, 4.249, 17.315], [3.296, 3.884, 20.082], [4.51, 5.634, 20.094], [0.457, 9.128, 23.537], [8.428, 2.132, 23.731], [1.709, 2.132, 25.124], [2.854, 7.383, 25.552], [0.628, 5.583, 21.453], [0.432, 5.982, 17.938], [10.308, 7.455, 13.839], [5.328, 1.832, 14.195], [7.637, 6.615, 15.397], [0.885, 3.024, 16.102], [2.27, 1.355, 15.494], [7.621, 2.399, 16.874], [8.613, 0.09, 18.008], [3.285, 9.712, 17.456], [10.015, 1.336, 16.151], [3.835, 9.603, 14.726], [2.811, 1.971, 13.517], [1.74, 9.804, 15.812], [2.043, 7.947, 14.249], [7.092, 3.945, 21.421], [3.696, 7.166, 17.955], [3.265, 0.427, 19.709], [8.132, 8.485, 16.592], [5.782, 8.739, 17.038], [5.769, 3.987, 16.111], [4.057, 3.976, 18.114], [1.903, 5.678, 19.658], [6.532, 6.475, 13.456], [5.418, 0.158, 15.842], [6.422, 2.037, 12.148], [7.952, 4.74, 16.576], [5.065, 1.201, 17.583], [3.826, 5.419, 16.441], [8.94, 7.144, 18.097], [4.712, 2.33, 19.92]]}, "structure_after_r2SCAN": {"cell_angstrom": [10.5, 10.5, 31.0], "elements": "O O Si O O O O O O O Si O O O Si Si O O Si Si O O Si Si O O Si O Si Si O Si Si Si Si Si O Si Si O Si O Si O O O O O Si O O O O O O Si O O O O O O O Si O O Si O O O O O O Hf Hf Hf O O O Hf O O O O O Hf O O O Hf Hf Hf O O O Hf O O O O O Hf O O O O O O O Hf O O O O Hf O Hf O O Hf Hf O O O Hf O O O O O Hf O Hf Hf Hf Hf O Hf O O O Hf O Hf Ho Ho O O Ho O O O O O O Ho Ho O O O Ho Ho O O O O Ho Ho Ho Ho O Ho O O", "tags": "101000101101001011110110100000111000111111111010111100001000001000010111221122212111221111121222212112122121221211111212211122222221111211122221111111111111111111111111111111", "positions_angstrom": [[8.425, 8.771, 10.306], [10.096, 2.97, 6.37], [1.043, 9.733, 11.497], [10.276, 7.886, 8.493], [8.275, 9.634, 7.849], [0.673, 5.413, 7.611], [8.708, 5.535, 10.319], [6.567, 9.819, 5.704], [1.096, 6.066, 9.96], [1.002, 3.018, 13.752], [7.968, 6.648, 6.718], [3.908, 3.764, 14.207], [10.433, 0.871, 7.914], [6.603, 4.826, 8.711], [4.436, 8.368, 17.453], [10.237, 1.318, 6.359], [10.268, 8.142, 15.608], [1.736, 0.327, 12.395], [8.66, 0.711, 16.199], [2.131, 5.356, 10.973], [8.426, 7.992, 5.863], [1.964, 8.393, 11.345], [5.457, 3.322, 14.306], [3.906, 7.888, 8.269], [3.433, 6.278, 11.042], [9.047, 0.356, 5.735], [1.273, 0.52, 8.745], [5.052, 3.951, 6.889], [8.095, 9.594, 6.237], [8.754, 8.41, 8.801], [6.46, 3.922, 13.187], [3.478, 7.885, 11.119], [3.297, 2.464, 10.157], [2.573, 0.771, 6.205], [4.541, 2.48, 7.34], [5.128, 10.182, 6.37], [4.492, 6.762, 14.478], [0.258, 4.193, 12.952], [8.449, 9.239, 11.871], [8.04, 7.994, 12.834], [7.104, 5.116, 10.218], [4.358, 8.214, 12.424], [3.598, 8.004, 13.918], [2.658, 3.896, 10.568], [1.345, 5.315, 12.394], [2.347, 10.496, 7.641], [9.751, 5.073, 13.844], [4.578, 6.407, 8.12], [9.196, 3.977, 10.308], [10.143, 3.55, 11.527], [6.211, 5.906, 11.209], [7.607, 3.45, 10.604], [7.896, 7.128, 8.288], [5.435, 1.147, 7.052], [3.135, 2.264, 6.544], [9.962, 4.317, 7.332], [7.645, 0.142, 11.986], [4.354, 2.448, 8.946], [2.32, 7.533, 8.03], [6.473, 6.124, 6.361], [8.878, 5.3, 6.608], [1.109, 0.936, 5.524], [4.11, 8.493, 9.759], [0.96, 6.769, 8.505], [9.624, 3.639, 8.779], [4.681, 8.892, 7.255], [5.628, 5.337, 7.512], [1.989, 1.708, 9.577], [3.78, 10.468, 5.446], [10.122, 9.234, 12.209], [4.181, 1.926, 11.411], [0.733, 10.072, 9.931], [5.79, 5.197, 23.008], [7.045, 1.695, 24.589], [8.726, 3.343, 19.44], [6.083, 1.664, 20.919], [8.513, 5.199, 23.195], [5.791, 1.696, 23.007], [5.753, -0.054, 24.964], [3.309, 6.884, 19.74], [5.751, 6.952, 24.964], [1.904, 0.015, 20.99], [2.119, 1.877, 19.116], [7.25, 4.177, 18.242], [0.498, 3.448, 24.956], [9.629, 6.947, 23.482], [7.342, 1.652, 19.183], [9.881, 6.984, 21.357], [7.213, -0.059, 21.092], [5.941, 2.538, 17.651], [8.653, -0.071, 19.582], [7.047, 8.694, 24.589], [7.442, 8.696, 19.309], [3.265, 1.698, 23.204], [5.793, 8.692, 23.006], [9.628, 3.447, 23.481], [0.499, -0.053, 24.957], [7.125, 6.716, 20.792], [8.515, 8.696, 23.196], [4.64, 3.399, 21.384], [1.743, 4.825, 16.116], [4.377, 6.95, 23.494], [9.986, 8.69, 19.39], [8.194, 6.945, 25.012], [2.94, 3.447, 25.016], [4.637, 7.088, 21.345], [5.752, 3.45, 24.964], [1.915, 6.842, 21.224], [8.192, 3.447, 25.008], [1.79, 8.696, 24.589], [9.872, 3.404, 21.299], [0.498, 6.947, 24.957], [4.774, 8.553, 19.097], [1.923, 3.498, 21.077], [5.947, 5.105, 20.979], [9.896, 1.67, 19.329], [0.808, 1.716, 20.818], [0.541, 5.191, 23.0], [9.785, 5.216, 19.506], [1.791, 5.195, 24.588], [7.046, 5.197, 24.589], [2.185, 8.534, 19.391], [4.711, -0.107, 21.192], [7.827, -0.295, 15.177], [9.628, -0.052, 23.483], [3.263, 8.7, 23.204], [2.939, -0.052, 25.019], [3.264, 5.199, 23.202], [0.538, 1.695, 23.002], [8.194, -0.054, 25.011], [4.379, -0.052, 23.495], [9.902, -0.052, 21.307], [8.731, 7.1, 19.634], [0.85, 8.731, 20.906], [6.018, 8.723, 20.819], [4.379, 3.45, 23.492], [9.928, 3.903, 17.204], [3.383, 3.461, 19.565], [4.588, 5.22, 19.567], [0.54, 8.692, 23.002], [8.511, 1.696, 23.195], [1.792, 1.697, 24.588], [2.937, 6.947, 25.017], [0.742, 5.163, 20.95], [0.477, 5.748, 17.542], [10.268, 7.266, 13.734], [5.433, 1.704, 13.909], [7.611, 6.457, 15.118], [0.958, 2.729, 16.014], [2.393, 1.231, 15.374], [7.835, 2.118, 16.377], [8.651, -0.253, 17.525], [3.25, 9.464, 17.17], [10.229, 0.894, 15.793], [3.794, 9.485, 14.53], [2.887, 1.834, 13.427], [1.689, 9.715, 15.593], [1.985, 7.837, 14.073], [7.21, 3.531, 20.885], [3.737, 6.891, 17.489], [3.331, 0.018, 19.326], [8.118, 8.232, 16.395], [5.779, 8.522, 16.57], [5.94, 3.829, 15.781], [4.083, 3.561, 17.602], [1.977, 5.286, 19.148], [6.437, 6.417, 13.318], [5.643, -0.109, 15.284], [6.429, 1.943, 11.91], [8.074, 4.634, 16.278], [5.277, 0.886, 16.982], [3.817, 5.126, 16.098], [8.824, 6.583, 17.63], [4.802, 1.91, 19.385]]}, "notes_on_the_results": {"known_limit": "Where our DFT code holds a lanthanide's 4f shell in the core, it uses pslibrary's PAW files with an added f projector. That projector was set by agreement with VASP, so a repeat in VASP isn't wholly independent. "}, "run_times": ["melt and quench of 2 cells with the learned potential PET-MAD, 64 runs (174 atoms): 2,765 to 5,926 s each on 4 vCPUs (AMD EPYC, Intel Xeon).", "r²SCAN relaxation in our DFT code, 128 runs (174 atoms): 174 to 1,104 s each on 16 vCPUs (AMD EPYC, Intel Xeon).", "HSE06 single point in our DFT code, 4 runs (174 atoms): 585 to 1,023 s each on 16 vCPUs (AMD EPYC, Intel Xeon)."]}